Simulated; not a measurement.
{"material": "amorphous La₀.₈Si₀.₂O₁.₆ on monolayer WS₂", "family": "amorphous insulators on monolayer channels", "design": {"channel": "WS2", "host": "La", "guest": "Si", "share": 0.2, "nitrogen": 0}, "what": "one periodic stack of amorphous La₀.₈Si₀.₂O₁.₆ and monolayer WS₂, with two interfaces", "formula": "La32W12H8O68S24Si8", "method": "A stack is periodic, with one perfect trigonal prismatic sheet of 12 formula units between the two faces of a film of the insulator. The film was melted and quenched alone by the learned potential PET-MAD, with every mass set to 25 u, and four hydrogens on each face, which extra anions balance (two H₂O in an oxide). Restraints kept it within 21 Å, the anions apart, and each hydrogen on an anion near its face. That potential, with D3's dispersion, laid the sheet on the film and set the stack's height. Then r²SCAN+rVV10 relaxed its atoms for up to about eight steps at Γ, and r²SCAN at one other k-point lined up the sheet and the film's middle by the potentials at their atoms. The insulator's edges are medians over 6 cells of the glass alone, which PET-MAD quenched and r²SCAN relaxed. They are from PBE0 with 1/ε∞ of exact exchange, in one snapshot of PET-MAD's zero-point and 300 K vibrations. The sheet is cut from the 2H crystal, as r²SCAN+rVV10 relaxes that. Its edges are the free sheet's in HSE06, each moved as spin–orbit coupling moves r²SCAN's. The code is our DFT code, but for the crystal, the spin–orbit shifts and the glass's ε∞, which are VASP's.", "check_against_measurements": {"summary": "This method failed its check, against 20 barriers for holes by photoemission on MoS₂ and WS₂ of one or more layers. A change of insulator was 1.31 eV off (root mean square), where 0.5 was allowed and predicting no change gives 1.28. The values were 1.0 eV off, and the worst, one each of TiO₂ and ZnO, 2.5 eV. Three changes of channel on silica were 0.95 eV off, against 0.57. Six conduction edges by internal photoemission were from 0.4 eV too low to 1.4 eV too high. These figures are from before hydrogen was tethered to the anions in the melt. The channel's gap, which the barrier for electrons subtracts, is unchecked, as are the density, the permittivity and the bonds.", "properties": {}}, "caveats": ["The barriers rest on the dipoles of the film's faces, which the potential and the assumed amount of hydrogen set, and the standard errors leave that out. The potential feels no long-range field, and nothing keeps a film unpolarised. So a stack's barriers are for the film's middle, between faces whose own can differ by 2 eV. An insulator that is grown on a sheet may meet it quite differently, and its screening of the sheet's gap isn't included.", "A stack has a gap if r²SCAN gives it over 0.3 eV at its one k-point. The others are averaged in, and the mean is unsound if they are the majority.", "By our own rule, a cell is partly crystallised if its cations' strongest Bragg peak is over half a perfect crystal's. Glassy ones have 0.15 to 0.4 of it, and some lie between.", "The hybrid's gaps of these glasses can miss those of real films by about 2 eV either way. Silica's is 9.9 eV against a measured 8.9 (Afanas'ev and Stesmans, 2000).", "The quick quench leaves defects in some films, such as molecules of water, or silicon with under four anions."], "this_stack": {"electron_barrier_ev": 3.584, "hole_barrier_ev": 0.154, "r2scan_gap_at_one_k_point_ev": 1.274}, "mean_of_all_stacks": {"electron_barrier_ev": 3.402, "hole_barrier_ev": 0.341, "percent_with_a_gap": 100.0}, "partly_crystallised": false, "strongest_bragg_peak_of_the_cations": 0.319, "closest_pair_across_without_hydrogen": {"atoms": "S–O", "angstrom": 2.77}, "hydrogens_on_no_anion": 0, "oxygens_with_two_or_more_hydrogens": 0, "silicons_with_under_four_anions": 0, "quench_ps": 15.0, "structure_from_learned_potential": {"lattice_angstrom": [[10.97, 0.0, 0.0], [-5.485, 9.5, 0.0], [0.0, 0.0, 25.214]], "sites_fractional": [["W", 0.17, 0.6522, 0.0547], ["S", 0.8397, 0.3222, 0.9944], ["S", 0.8383, 0.3205, 0.1183], ["W", 0.3413, 0.9885, 0.0562], ["S", 0.0031, 0.6546, 0.9939], ["S", 0.0066, 0.6543, 0.1183], ["W", 0.1717, 0.1554, 0.0586], ["S", 0.8407, 0.822, 0.9941], ["S", 0.8369, 0.8208, 0.1178], ["W", 0.3382, 0.4885, 0.0558], ["S", 0.0086, 0.156, 0.9945], ["S", 0.0032, 0.1541, 0.1193], ["W", 0.5081, 0.8216, 0.0527], ["S", 0.1711, 0.4863, 0.9935], ["S", 0.1729, 0.489, 0.118], ["W", 0.5062, 0.3203, 0.0574], ["S", 0.1733, 0.9884, 0.9977], ["S", 0.1727, 0.9869, 0.1191], ["W", 0.6724, 0.654, 0.0551], ["S", 0.3383, 0.3195, 0.9967], ["S", 0.3406, 0.3242, 0.1193], ["W", 0.8393, 0.9887, 0.0556], ["S", 0.5059, 0.6517, 0.9921], ["S", 0.5065, 0.6572, 0.1152], ["W", 0.6723, 0.1537, 0.0555], ["S", 0.3373, 0.8218, 0.9923], ["S", 0.3412, 0.817, 0.1135], ["W", 0.8389, 0.4879, 0.0566], ["S", 0.5048, 0.155, 0.994], ["S", 0.5068, 0.1529, 0.1182], ["W", 0.0044, 0.8197, 0.0571], ["S", 0.6708, 0.4847, 0.9946], ["S", 0.6726, 0.4897, 0.1185], ["W", 0.0062, 0.3213, 0.0565], ["S", 0.6754, 0.9902, 0.9918], ["S", 0.6705, 0.9856, 0.1165], ["O", 0.9916, 0.0528, 0.5237], ["La", 0.1186, 0.2237, 0.8424], ["O", 0.1742, 0.6355, 0.3615], ["O", 0.9119, 0.4353, 0.6581], ["La", 0.2946, 0.0074, 0.8332], ["O", 0.8748, 0.0614, 0.8382], ["O", 0.6241, 0.6657, 0.708], ["O", 0.0564, 0.5187, 0.2691], ["Si", 0.6367, 0.2834, 0.7622], ["La", 0.5533, 0.183, 0.3218], ["La", 0.4003, 0.4229, 0.701], ["O", 0.0928, 0.0188, 0.8886], ["O", 0.2425, 0.0092, 0.4785], ["La", 0.1727, 0.1665, 0.4592], ["La", 0.6478, 0.0108, 0.8093], ["O", 0.4867, 0.6092, 0.4839], ["La", 0.5093, 0.1487, 0.4805], ["La", 0.8548, 0.4725, 0.5674], ["O", 0.1685, 0.2254, 0.2429], ["O", 0.1887, 0.5701, 0.5439], ["Si", 0.1993, 0.5842, 0.3042], ["La", 0.2427, 0.8353, 0.548], ["Si", 0.7105, 0.7913, 0.7507], ["Si", 0.3818, 0.8846, 0.2706], ["O", 0.2093, 0.6581, 0.7329], ["O", 0.0934, 0.3736, 0.4649], ["O", 0.9194, 0.0015, 0.2913], ["O", 0.277, 0.9351, 0.7338], ["La", 0.2158, 0.8783, 0.399], ["O", 0.8956, 0.4756, 0.4746], ["O", 0.9784, 0.7583, 0.6647], ["O", 0.727, 0.1136, 0.4663], ["La", 0.5367, 0.4798, 0.3978], ["O", 0.1042, 0.0174, 0.3643], ["La", 0.5097, 0.468, 0.5514], ["La", 0.8031, 0.5645, 0.6965], ["O", 0.5634, 0.2992, 0.7078], ["O", 0.225, 0.0115, 0.6094], ["O", 0.7065, 0.6268, 0.8891], ["La", 0.5581, 0.4491, 0.8455], ["O", 0.4196, 0.3126, 0.4675], ["O", 0.4657, 0.0761, 0.3953], ["Si", 0.9621, 0.0269, 0.3544], ["O", 0.9561, 0.6793, 0.401], ["O", 0.427, 0.1998, 0.2392], ["O", 0.2353, 0.4576, 0.3095], ["O", 0.5453, 0.6486, 0.2346], ["O", 0.9528, 0.0257, 0.6473], ["O", 0.6264, 0.7709, 0.8067], ["O", 0.3976, 0.3077, 0.6228], ["O", 0.3266, 0.8098, 0.6473], ["O", 0.9994, 0.7649, 0.2563], ["La", 0.6579, 0.7967, 0.3077], ["O", 0.7297, 0.5806, 0.606], ["O", 0.4699, 0.8538, 0.7339], ["O", 0.1785, 0.1132, 0.7825], ["O", 0.0013, 0.7078, 0.5482], ["O", 0.7238, 0.4466, 0.7835], ["O", 0.4317, 0.3142, 0.3345], ["O", 0.5297, 0.189, 0.8092], ["O", 0.6125, 0.3105, 0.5552], ["O", 0.3093, 0.9067, 0.2165], ["O", 0.3987, 0.581, 0.6389], ["O", 0.8557, 0.7899, 0.763], ["O", 0.737, 0.2153, 0.7518], ["O", 0.1483, 0.3298, 0.6797], ["La", 0.5645, 0.8176, 0.6469], ["O", 0.3863, 0.4644, 0.7931], ["O", 0.0657, 0.7945, 0.8328], ["La", 0.1592, 0.0162, 0.26], ["La", 0.6834, 0.8071, 0.4622], ["Si", 0.8389, 0.5618, 0.4401], ["O", 0.4813, 0.0095, 0.5533], ["La", 0.0729, 0.9548, 0.7136], ["La", 0.3037, 0.6078, 0.4361], ["La", 0.7868, 0.0848, 0.5502], ["O", 0.3051, 0.9429, 0.3102], ["O", 0.1668, 0.4688, 0.8594], ["La", 0.3983, 0.4035, 0.2584], ["La", 0.0005, 0.2705, 0.2746], ["O", 0.6844, 0.5993, 0.3184], ["Si", 0.1266, 0.4061, 0.5284], ["O", 0.0009, 0.1892, 0.3673], ["O", 0.8262, 0.9142, 0.3873], ["O", 0.2427, 0.3561, 0.5369], ["O", 0.729, 0.4306, 0.3991], ["O", 0.7429, 0.6165, 0.47], ["La", 0.8765, 0.2916, 0.4139], ["La", 0.9023, 0.8216, 0.5854], ["O", 0.3341, 0.7193, 0.2762], ["La", 0.4812, 0.1414, 0.6266], ["La", 0.1638, 0.5368, 0.6467], ["La", 0.1555, 0.1763, 0.6012], ["La", 0.878, 0.5662, 0.3164], ["La", 0.8665, 0.8318, 0.8597], ["O", 0.6925, 0.8434, 0.5606], ["La", 0.8788, 0.1888, 0.6878], ["O", 0.8155, 0.3022, 0.3228], ["O", 0.6926, 0.0855, 0.6333], ["O", 0.3145, 0.7988, 0.4613], ["O", 0.7433, 0.9424, 0.7262], ["La", 0.3514, 0.6588, 0.8088], ["Si", 0.3157, 0.8203, 0.7123], ["O", 0.5291, 0.7022, 0.3842], ["O", 0.4192, 0.8787, 0.8442], ["O", 0.993, 0.3159, 0.5683], ["O", 0.3489, 0.2446, 0.8793], ["O", 0.5493, 0.9733, 0.2775], ["H", 0.3215, 0.8695, 0.1831], ["H", 0.4491, 0.1723, 0.2057], ["H", 0.0413, 0.729, 0.2315], ["H", 0.5161, 0.6833, 0.2049], ["H", 0.0388, 0.7043, 0.8175], ["H", 0.3403, 0.2372, 0.9174], ["H", 0.1225, 0.4865, 0.8891], ["H", 0.1166, 0.0261, 0.9258]]}, "structure_after_r2scan": {"lattice_angstrom": [[10.97, 0.0, 0.0], [-5.485, 9.5, 0.0], [0.0, 0.0, 25.214]], "sites_fractional": [["W", 0.1229, 0.6064, 0.0537], ["S", 0.7922, 0.2748, 0.9917], ["S", 0.7907, 0.2743, 0.1163], ["W", 0.2919, 0.941, 0.0546], ["S", 0.9569, 0.6089, 0.9918], ["S", 0.9574, 0.6059, 0.117], ["W", 0.1238, 0.107, 0.0559], ["S", 0.7931, 0.777, 0.9929], ["S", 0.7893, 0.7732, 0.1178], ["W", 0.2908, 0.4418, 0.0538], ["S", 0.9584, 0.1067, 0.9929], ["S", 0.9574, 0.1084, 0.1178], ["W", 0.459, 0.7744, 0.0528], ["S", 0.1233, 0.4402, 0.9915], ["S", 0.1248, 0.4416, 0.1166], ["W", 0.4587, 0.2753, 0.054], ["S", 0.1228, 0.9388, 0.9942], ["S", 0.1251, 0.9404, 0.118], ["W", 0.6252, 0.6086, 0.0537], ["S", 0.2886, 0.2727, 0.9933], ["S", 0.2931, 0.2767, 0.1168], ["W", 0.7914, 0.9412, 0.0555], ["S", 0.4583, 0.6071, 0.9906], ["S", 0.4578, 0.6081, 0.1151], ["W", 0.6248, 0.1078, 0.0536], ["S", 0.2904, 0.7744, 0.9914], ["S", 0.2916, 0.7709, 0.1147], ["W", 0.7911, 0.4415, 0.054], ["S", 0.4571, 0.1075, 0.9914], ["S", 0.4599, 0.1097, 0.1157], ["W", 0.9564, 0.7734, 0.0557], ["S", 0.625, 0.442, 0.9914], ["S", 0.6247, 0.442, 0.1164], ["W", 0.9582, 0.2745, 0.0545], ["S", 0.627, 0.9419, 0.9914], ["S", 0.6226, 0.9406, 0.1164], ["O", 0.0157, 0.072, 0.5259], ["La", 0.1747, 0.2703, 0.8313], ["O", 0.1588, 0.6498, 0.356], ["O", 0.9337, 0.4524, 0.6585], ["La", 0.3445, 0.0496, 0.8236], ["O", 0.9187, 0.0841, 0.8358], ["O", 0.6423, 0.6725, 0.7128], ["O", 0.0454, 0.5179, 0.2653], ["Si", 0.6798, 0.3093, 0.7652], ["La", 0.5573, 0.1933, 0.3276], ["La", 0.4178, 0.4291, 0.7033], ["O", 0.1586, 0.0624, 0.8832], ["O", 0.2589, 0.0157, 0.48], ["La", 0.1848, 0.1777, 0.4612], ["La", 0.6857, 0.0327, 0.8093], ["O", 0.4799, 0.6102, 0.477], ["La", 0.5205, 0.1639, 0.4844], ["La", 0.8749, 0.4918, 0.568], ["O", 0.172, 0.2348, 0.2485], ["O", 0.1839, 0.5774, 0.5502], ["Si", 0.1883, 0.5943, 0.3004], ["La", 0.2577, 0.8432, 0.5505], ["Si", 0.7355, 0.8038, 0.7525], ["Si", 0.3829, 0.8963, 0.2708], ["O", 0.2271, 0.6916, 0.735], ["O", 0.0975, 0.376, 0.4697], ["O", 0.9178, 0.0074, 0.2973], ["O", 0.3311, 0.9776, 0.7264], ["La", 0.2246, 0.8828, 0.4035], ["O", 0.9095, 0.4751, 0.4748], ["O", 0.0036, 0.7698, 0.6597], ["O", 0.7244, 0.1057, 0.469], ["La", 0.5535, 0.4992, 0.4059], ["O", 0.0934, 0.0085, 0.3699], ["La", 0.5296, 0.4886, 0.5528], ["La", 0.8243, 0.582, 0.695], ["O", 0.5968, 0.3165, 0.7121], ["O", 0.2424, 0.0228, 0.6126], ["O", 0.7683, 0.667, 0.892], ["La", 0.6094, 0.5141, 0.8402], ["O", 0.4292, 0.3227, 0.4718], ["O", 0.4792, 0.0747, 0.3984], ["Si", 0.9545, 0.0256, 0.3614], ["O", 0.9521, 0.6841, 0.4052], ["O", 0.4376, 0.2198, 0.2449], ["O", 0.2297, 0.474, 0.3142], ["O", 0.5228, 0.6525, 0.2348], ["O", 0.9659, 0.033, 0.6449], ["O", 0.6595, 0.7818, 0.8108], ["O", 0.4206, 0.3205, 0.6248], ["O", 0.3571, 0.8246, 0.6467], ["O", 0.0023, 0.7758, 0.2582], ["La", 0.6586, 0.8016, 0.3072], ["O", 0.7447, 0.6002, 0.6064], ["O", 0.4944, 0.8623, 0.7357], ["O", 0.2325, 0.1596, 0.7703], ["O", 0.0165, 0.726, 0.5416], ["O", 0.7626, 0.4737, 0.7852], ["O", 0.4233, 0.317, 0.3459], ["O", 0.5814, 0.2115, 0.8133], ["O", 0.6369, 0.3212, 0.5585], ["O", 0.3252, 0.9374, 0.2156], ["O", 0.4189, 0.5904, 0.6411], ["O", 0.8831, 0.8037, 0.7614], ["O", 0.7816, 0.2424, 0.7542], ["O", 0.1657, 0.3419, 0.6827], ["La", 0.5877, 0.8245, 0.6479], ["O", 0.3969, 0.4878, 0.7947], ["O", 0.1145, 0.841, 0.8153], ["La", 0.1575, 0.0263, 0.2699], ["La", 0.6277, 0.8391, 0.4604], ["Si", 0.8431, 0.559, 0.4442], ["O", 0.4916, 0.0182, 0.5538], ["La", 0.1045, 0.9639, 0.7085], ["La", 0.2876, 0.5894, 0.4251], ["La", 0.8066, 0.0983, 0.5535], ["O", 0.3105, 0.9537, 0.3126], ["O", 0.1699, 0.4902, 0.8531], ["La", 0.4018, 0.4144, 0.271], ["La", 0.9976, 0.2737, 0.2818], ["O", 0.6794, 0.5963, 0.3164], ["Si", 0.1375, 0.4171, 0.533], ["O", 0.0075, 0.1919, 0.3749], ["O", 0.8103, 0.9181, 0.3917], ["O", 0.2604, 0.377, 0.5411], ["O", 0.7354, 0.4308, 0.4006], ["O", 0.7394, 0.5927, 0.4793], ["La", 0.8735, 0.2863, 0.4178], ["La", 0.9154, 0.8364, 0.5793], ["O", 0.3158, 0.7261, 0.2679], ["La", 0.5014, 0.1523, 0.6301], ["La", 0.1832, 0.5515, 0.6509], ["La", 0.1773, 0.1926, 0.6034], ["La", 0.8818, 0.5747, 0.3204], ["La", 0.9254, 0.8746, 0.8544], ["O", 0.6962, 0.8523, 0.5555], ["La", 0.9031, 0.2018, 0.6868], ["O", 0.8193, 0.3, 0.3264], ["O", 0.7061, 0.0905, 0.6349], ["O", 0.3375, 0.7916, 0.4576], ["O", 0.7656, 0.9539, 0.7284], ["La", 0.3695, 0.686, 0.8097], ["Si", 0.3485, 0.8441, 0.7111], ["O", 0.5136, 0.7014, 0.3769], ["O", 0.4541, 0.9094, 0.8446], ["O", 0.0081, 0.3219, 0.5743], ["O", 0.4044, 0.312, 0.8756], ["O", 0.5494, 0.973, 0.2791], ["H", 0.3108, 0.878, 0.1852], ["H", 0.4461, 0.1733, 0.2137], ["H", 0.0413, 0.7348, 0.2345], ["H", 0.4606, 0.6835, 0.221], ["H", 0.0893, 0.7542, 0.7971], ["H", 0.3945, 0.2721, 0.9104], ["H", 0.0872, 0.4911, 0.8656], ["H", 0.1858, 0.0959, 0.9188]]}, "definitions": "The barrier for holes is the channel's valence edge less the insulator's, and that for electrons is the insulator's conduction edge less the channel's. By our own rule, the glass's valence edge passes over one filled level for every 20 anions, which in oxides usually puts it 0.2 to 0.7 eV under the highest, and with nitrogen can put it further. Its conduction edge passes over up to as many empty levels that are spread over fewer than ten atoms.", "run_times": ["r²SCAN and HSE06 on the channel in our DFT code, 2 runs (3 to 12 atoms): 22 to 28 s each on 16 vCPUs (AMD EPYC, Intel Xeon).", "melt, quench and vibrations of the glass with PET-MAD, 6 runs (91 atoms): 763 to 1,144 s each on 4 vCPUs (Intel Xeon).", "r²SCAN relaxation of the glass in our DFT code, 6 runs (91 atoms): 180 to 575 s each on 16 vCPUs (AMD EPYC, Intel Xeon).", "levels of the glass in our DFT code, once with HSE06 and twice with dielectric-dependent PBE0, 6 runs (91 atoms): 192 to 446 s each on 16 vCPUs (AMD EPYC, Intel Xeon).", "melt and quench of the film with PET-MAD, 16 runs (116 atoms): 871 to 2,004 s each on 4 vCPUs (AMD EPYC, Intel Xeon).", "relaxation of the sheet on the film with PET-MAD and D3, 16 runs (152 atoms): 375 to 626 s each on 4 vCPUs (AMD EPYC).", "r²SCAN+rVV10 relaxation of the stack in our DFT code, 16 runs (152 atoms): 110 to 312 s each on 16 vCPUs (AMD EPYC, Intel Xeon)."]}